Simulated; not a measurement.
{"formula": "K2In2SnO6", "space_group": "C2/m", "property": "band gap", "method": {"name": "HSE06, without phonons or spin–orbit coupling, but for the values that name the coupling", "program": "dft", "known_error": "In our tests on 31 oxides and halides of Zn, Cd, Ga, In, Ge, Sn or Sb, HSE06's gap was nearly always narrower than the measured one, by 0.55 eV on average."}, "notes": ["HSE06's band edges were sought on its k-mesh, at points where the ground state's bands lie at or near their edges, and where its own levels pointed to a narrower gap. So a place that symmetry doesn't fix is usually taken from those bands, and is only rough.", "The change that spin–orbit coupling makes to the gap is from HSE06 made self-consistent with it.", "Coordinates of k are in the reciprocal axes of the conventional cell."], "values": {"band_gap_eV": 3.85, "gap_type": "indirect", "valence_top_at": "near k = (0.28, 1, −0.23)", "conduction_bottom_at": "Γ", "least_direct_gap_eV": 3.96, "least_direct_gap_at": "Γ", "band_gap_with_spin_orbit_eV": 3.85, "least_direct_gap_with_spin_orbit_eV": 3.96}, "structure": {"cell": {"a": 5.625, "b": 9.681, "c": 6.549, "beta": 107.15}, "sites": [["K", "4g", 0, 0.17, 0], ["In", "4h", 0, 0.3347, 0.5], ["Sn", "2c", 0, 0, 0.5], ["O", "4i", 0.2563, 0, 0.3254], ["O", "8j", 0.218, 0.1615, 0.6756]], "relaxed_in": "r²SCAN", "starting_structure": "a calculated one from the Alexandria database"}, "ground_state": {"method": "r²SCAN", "program": "dft", "energy_above_hull_meV_per_atom": 0, "band_gap_eV": 2.91, "band_gap_with_spin_orbit_eV": 2.91, "magnetic_order": "none"}, "run_times": {"this_property": ["HSE06 single point with band energies, 2 runs (11 atoms): 11 s (3×3×3 k-mesh, bands at 1 k-point) and 20 s (63 k-points, bands at 7 k-points) on 16 vCPUs.", "HSE06+SOC single point with band energies (11 atoms, 3×3×3 k-mesh, bands at 1 k-point): 48 s on 16 vCPUs (AMD EPYC).", "Together these used 21 vCPU-minutes."]}}